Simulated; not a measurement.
{"formula": "HgI", "space_group": "I4/mmm", "property": "spin–orbit splittings at the band edges", "method": {"name": "r²SCAN with spin–orbit coupling", "program": "dft", "known_error": "In our tests on 11 semiconductors with no atom heavier than tellurium, r²SCAN's split-off energies were typically 5% under the measured ones (in Carrier and Wei, arXiv:cond-mat/0403409), while its gaps are usually too narrow, and its spin splittings have had only one test against measurement (Sakano et al., arXiv:1205.3005)."}, "notes": ["The bands, and so the gap, were made self-consistent with spin–orbit coupling, with no atom moved.", "The crystal has an inversion, which with time reversal keeps every level twofold, so no band's spins are split.", "Coordinates of k are in the reciprocal axes of the conventional cell."], "caution": "The crystal's structure or ground state is in some doubt; see the notes after the results.", "values": {"r²SCAN_gap_without_the_coupling_eV": 1.71, "r²SCAN_gap_with_the_coupling_eV": 1.66, "valence_top_at": "near k = (0.4, 0, 0.06)", "conduction_bottom_at": "near k = (0, 0, 0.62)", "valence_spin_splitting_meV": 0, "valence_spin_splitting_coefficient_α_eV_Å": 0, "conduction_spin_splitting_meV": 0, "conduction_spin_splitting_coefficient_α_eV_Å": 0}, "structure": {"cell": {"a": 4.89, "c": 11.753}, "sites": [["Hg", "4e", 0, 0, 0.1111], ["I", "4e", 0, 0, 0.3467]], "relaxed_in": "r²SCAN+rVV10", "starting_structure": "a measured one from the Crystallography Open Database"}, "measured": ["The measured band gap is 2.37 eV, at 300 K, by optical absorption, on a single crystal, taken here to be of the form with space group I4/mmm (quoted by Strehlow and Cook).", "A measured gap includes the effects of vibrations and of spin–orbit coupling, which usually narrow it, and an optical one is lower again by the exciton's binding. Where the gap is indirect, a value that isn't said to be direct or indirect may be the lowest direct gap."], "ground_state": {"method": "r²SCAN+rVV10", "program": "dft", "energy_above_hull_meV_per_atom": 0, "magnetic_order": "none"}, "notes_on_the_results": {"notes": ["Without the coupling, neither edge is a threefold level that lies clear of the other bands, so no split-off energy is given.", "The remaining notes are on the crystal's structure and ground state.", "In our tests on crystals of molecules, so narrow a gap in r²SCAN+rVV10 was typically 25 to 40% narrower than HSE06's, which may itself be too narrow."]}, "run_times": {"this_property": ["r²SCAN single point, 2 runs (4 atoms): 5 s (75 k-points) and 8 s (256 k-points) on 4 vCPUs (AMD EPYC).", "r²SCAN single point with band energies, 5 runs (4 atoms, 75 k-points): from 6 s (bands at 24 k-points) to 8 s (bands at 35 k-points) on 4 vCPUs (AMD EPYC), summing to 33 s.", "r²SCAN+SOC single point with band energies (4 atoms, 75 k-points, with a search for the band edges over many further k-points): 6 s on 16 vCPUs (AMD EPYC).", "Together these used 4.7 vCPU-minutes."]}}